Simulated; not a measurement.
{"formula": "Cs2PdF6", "space_group": "Fm-3m", "property": "relaxed structure and formation energy", "method": {"name": "r²SCAN", "program": "dft", "known_error": "On oxides and halides in our tests, it missed measured formation enthalpies by 0.07 eV per atom and volumes by 1% on average. Its competing phases and elements may have used one too. Put on one zero, their energies agreed within 0.13 meV per atom in nine of ten, but about one magnetic run in fifty ended in another state."}, "notes": ["A learned potential took the relaxation's first steps, and DFT finished it. No distortion of lower symmetry was looked for, except any that an order of spins or orbitals brings, so the crystal may be unstable against one.", "The hull is built from a list of measured and predicted phases of these elements, in the same method. Most of those were relaxed by a learned potential and then loosely by DFT, which in a few left the potential's cell as it was.", "In our tests the cohesive energies of 22 transition metals missed by 0.4 eV per atom on average, and a compound carries its elements' errors in proportion.", "The formation energy is relative to bcc Cs, fcc Pd (ferromagnetic in r²SCAN, unlike the real metal; the moments lower it by about 10 meV per atom) and F₂ molecules.", "In our tests on compounds of Rh, Ir, Pd, Pt or Au with oxygen or a halogen, the gap in r²SCAN was typically 30 to 50% narrower than HSE06's, which may itself be too wide."], "structure": {"cell": {"a": 9.012}, "sites": [["Cs", "8c", 0.25, 0.25, 0.25], ["Pd", "4a", 0, 0, 0], ["F", "24e", 0.213, 0, 0]], "relaxed_in": "r²SCAN", "before_relaxation": {"source": "a measured one from the Crystallography Open Database", "space_group": "Fm-3m", "cell": {"a": 9}, "sites": [["Cs", "8c", 0.25, 0.25, 0.25], ["Pd", "4a", 0, 0, 0], ["F", "24e", 0.21, 0, 0]]}}, "values": {"formation_energy_eV_per_atom": -2.358, "energy_above_hull_meV_per_atom": 0, "cohesive_energy_eV_per_atom": 3.55, "band_gap_eV": 2.82, "gap_is_direct": false, "least_direct_gap_eV": 2.89, "density_g_per_cm3": 4.41, "volume_Å3_per_atom": 20.33, "magnetic_order": "none", "dimensions_of_bonding": 3, "is_polar": false, "nearest_neighbours_Å": {"Pd–F": 1.92, "Cs–F": 3.2}, "neighbours": {"Cs": "12 F at 3.20 Å [distorted CsF₁₂ cuboctahedron]", "Pd": "6 F at 1.92 Å [PdF₆ octahedron]", "F": "1 Pd at 1.92 Å and 4 Cs at 3.20 Å"}, "shortest_distances_of_other_pairs_Å": {"Cs–Pd": 3.9}, "lowest_mixture_of_other_formulas": [{"formula": "Cs3PdF7", "space_group": "P4/mbm", "share_of_atoms": 0.611, "formation_energy_eV_per_atom": -2.451, "structure_is_by_analogy": true}, {"formula": "CsPdF5", "space_group": "P2_12_12_1", "share_of_atoms": 0.389, "formation_energy_eV_per_atom": -2.032, "structure_is_by_analogy": true}], "energy_above_that_mixture_meV_per_atom": -70}, "measured": ["Measured at an unlisted temperature: a = 9.000 Å (Hoppe and Klemm, Zeitschrift für anorganische und allgemeine Chemie 268, 364, 1952; COD 1541580). The relaxed volume is 0.4% larger. In the measured cell, the relaxed fractional coordinates put every atom within 0.03 Å of its measured place.", "Measured: volume 20.25 Å³/atom (diffraction)."], "notes_on_the_results": {"notes": ["Only estimates put some other structures of this formula higher, so one may still be lower. They rest partly on a stored DFT result in the DFT code's r²SCAN+rVV10, shifted by a fit to the scale of the DFT code's r²SCAN, and partly on a structure that a learned potential relaxed, and DFT didn't. The nearest are in space groups P-3m1 and P4_2/mnm, and are estimated to lie about 5 and 85 meV per atom higher.", "The relaxed crystal is itself among the listed phases, one from the Materials Project, and the Materials Project or the COD lists a sample in its space group.", "No moments survive from a start with parallel spins.", "The band gap is indirect, from Γ to X. The least direct gap lies at X."]}, "run_times": {"relaxation_and_ground_state": ["r²SCAN single point, 2 runs (9 atoms): 7 s (4×4×4 k-mesh, spin-polarised) and 7 s (6×6×6 k-mesh) on 4 vCPUs (AMD EPYC).", "r²SCAN relaxation (9 atoms, 4×4×4 k-mesh, 3 steps): 7 s on 4 vCPUs (AMD EPYC).", "r²SCAN single point with band energies, 3 runs (9 atoms, 4×4×4 k-mesh): from 6 s (bands at 12 k-points) to 7 s (bands at 11 k-points) on 4 vCPUs (AMD EPYC), summing to 20 s.", "Together these used 2.7 vCPU-minutes."]}}